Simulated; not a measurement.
{"formula": "Ca2MgPt2", "space_group": "C2/c", "property": "relaxed structure and formation energy", "method": {"name": "r²SCAN", "program": "our DFT code", "known_error": "On alloys and other crystals with few anions or none in our tests, it missed measured formation enthalpies by 0.05 eV per atom and volumes by 1.5% on average. Its competing phases and elements may have used any of our builds. Put on one zero, their energies agreed within 0.13 meV per atom in nine of ten, but about one magnetic run in fifty ended in another state."}, "notes": ["A learned potential took the relaxation's first steps, and DFT finished it. No distortion of lower symmetry was looked for, except any that an order of spins or orbitals brings, so the crystal may be unstable against one.", "The values with spin–orbit coupling rest on a further run, with no atom moved. All the others leave it out. In our tests on six compounds, our DFT code and VASP differed by 0.01 eV per atom on average in the coupling's effect on the formation energy.", "The hull is built from a list of measured and predicted phases of these elements, in the same method. Most of those were relaxed by a learned potential and then loosely by DFT, which in a few left the potential's cell as it was.", "In our tests the cohesive energies of 22 transition metals missed by 0.4 eV per atom on average, and a compound carries its elements' errors in proportion.", "The states at the Fermi level are averaged over about 0.1 eV.", "The formation energy is relative to fcc Ca, hcp Mg and fcc Pt."], "values": {"formation_energy_eV_per_atom": -0.927, "energy_above_hull_meV_per_atom": 9, "cohesive_energy_eV_per_atom": 4.37, "band_gap_eV": 0.0, "states_at_fermi_level_per_eV_per_atom": 0.36, "unenhanced_sommerfeld_coefficient_mJ_per_K2_per_mol_of_atoms": 0.84, "density_g_per_cm3": 7.37, "volume_Å3_per_atom": 22.28, "magnetic_order": "none", "formation_energy_with_spin_orbit_eV_per_atom": -0.896, "band_gap_with_spin_orbit_eV": 0.0, "states_at_fermi_level_with_spin_orbit_per_eV_per_atom": 0.36, "dimensions_of_bonding": 3, "is_polar": false, "nearest_neighbours_Å": {"Mg–Pt": 2.63, "Ca–Pt": 3.04}, "neighbours": {"Ca": "6 Pt at 3.04 to 3.19 Å, 4 Mg at 3.29 to 3.52 Å and 5 Ca at 3.64 to 3.77 Å", "Mg": "4 Pt (2 at 2.63 and 2 at 2.64 Å) and 8 Ca at 3.29 to 3.52 Å [distorted icosahedron]", "Pt": "2 Mg at 2.63 and 2.64 Å, 2 Pt at 2.65 and 3.15 Å and 6 Ca at 3.04 to 3.19 Å"}, "lowest_mixture_of_other_formulas": [{"formula": "Ca3MgPt3", "space_group": "Cmcm", "share_of_atoms": 0.7, "formation_energy_eV_per_atom": -0.949, "structure_is_from": "Alexandria"}, {"formula": "CaMgPt", "space_group": "Pnma", "share_of_atoms": 0.3, "formation_energy_eV_per_atom": -0.872, "structure_is_by_analogy": true}], "energy_above_that_mixture_meV_per_atom": -1}, "structure": {"cell": {"a": 10.109, "b": 5.674, "c": 8.009, "beta": 104.04}, "sites": [["Ca", "8f", 0.1491, 0.1425, 0.1474], ["Mg", "4e", 0, 0.6181, 0.25], ["Pt", "8f", 0.1353, 0.3586, 0.5068]], "relaxed_in": "r²SCAN", "before_relaxation": {"source": "a calculated one from the Alexandria database", "space_group": "C2/c", "cell": {"a": 10.156, "b": 5.68, "c": 8.099, "beta": 104.45}, "sites": [["Ca", "8f", 0.1491, 0.1436, 0.1479], ["Mg", "4e", 0, 0.6247, 0.25], ["Pt", "8f", 0.1346, 0.3594, 0.5068]]}}, "notes_on_the_results": {"notes": ["The crystal lies 9 meV per atom above another structure of this formula, one from the Materials Project in space group Immm. That structure has a formation energy of −0.936 eV per atom and 22.0 Å³ per atom, and is listed with 5 atoms in its primitive cell. On its own mesh of k-points, that structure's gap is zero in r²SCAN. The Materials Project or the COD lists a sample in that space group.", "No lower state came from starting with parallel spins."]}, "run_times": {"relaxation_and_ground_state": ["The learned potential PET-MAD, first guess at the structure, which DFT may not use (10 atoms): 9 s on 4 vCPUs (Intel Xeon).", "Our DFT code, r²SCAN single point, 2 runs (10 atoms): 12 s (144 k-points, light settings) and 16 s (48 k-points, spin-polarised) on 4 vCPUs (AMD EPYC).", "Our DFT code, r²SCAN single point, 3 runs (10 atoms): from 7 s (144 k-points, spin-polarised, light settings) to 10 s (400 k-points) on 16 vCPUs (AMD EPYC), summing to 27 s.", "Our DFT code, r²SCAN relaxation (10 atoms, 192 k-points, 5 steps): 10 s on 16 vCPUs (AMD EPYC).", "Our DFT code, r²SCAN single point with band energies (10 atoms, 200 k-points, bands at 297 k-points): 18 s on 16 vCPUs (AMD EPYC).", "Our DFT code, r²SCAN single point with density of states (10 atoms, 90 k-points, 720-point k-mesh for the density of states): 18 s on 16 vCPUs (AMD EPYC).", "Our DFT code, r²SCAN+SOC single point with density of states (10 atoms, 90 k-points, 720-point k-mesh for the density of states): 43 s on 16 vCPUs (AMD EPYC).", "Together these used 33 vCPU-minutes."]}}